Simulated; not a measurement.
{"formula": "FeAl6Ge2", "space_group": "P-62m", "property": "Bader charges", "method": {"name": "r²SCAN, with Bader's analysis of the density", "program": "our DFT code", "known_error": "In our tests on over 100 crystals, our DFT code's and VASP's mean charges of an element differed by 0.01 e in the median, and by about 0.3 e at most, in perchlorates, where our DFT code's match a calculation with all the electrons."}, "notes": ["Sites are numbered by element in the order of the structure's list, and are given only where an element's atoms differ by 0.05 e or more.", "A Bader charge is not an oxidation state: in a salt it's usually smaller, and in an alloy it also counts how the atoms share the space.", "Our own script averages the atoms' charges, and gives any maximum of the density on a bond between two like atoms of a non-metal or metalloid to those atoms.", "Electrons between the atoms, as in an electride, count as an atom's unless the density has a maximum there.", "The remaining notes are on the crystal's structure and ground state.", "r²SCAN puts the magnetic metals Cr, Fe and Co too low in energy beside many of their compounds, so one that has been made can seem unstable, most of all where that element is among its competing phases.", "r²SCAN can give a metal moments that are too large, or that the real one lacks, and can choose the wrong order."], "caution": "The crystal's structure or ground state is in some doubt; see the notes after the results.", "structure": {"cell": {"a": 6.725, "c": 3.629}, "sites": [["Fe", "1a", 0, 0, 0], ["Al", "3f", 0.3671, 0, 0], ["Al", "3g", 0.7527, 0, 0.5], ["Ge", "2d", "1/3", "2/3", 0.5]], "relaxed_in": "r²SCAN", "starting_structure": "a calculated one from the Alexandria database"}, "values": {"mean_charges_e": {"Fe": -4.23, "Al": 1.45, "Ge": -2.24}, "charges_of_unlike_sites_e": {"Al1": 1.26, "Al2": 1.64}, "mean_basin_volumes_Å3": {"Fe": 29.8, "Al": 9.4, "Ge": 28.1}}, "ground_state": {"method": "r²SCAN", "program": "our DFT code", "energy_above_hull_meV_per_atom": 81, "magnetic_order": "antiferromagnetic", "kind_of_order_is_decided_in_this_method": false}, "notes_on_the_results": {"notes": ["The remaining notes are on the crystal's structure and ground state.", "The magnetic order is undecided, since the lowest states are too close to rank with confidence."]}, "run_times": {"this_property": ["Our DFT code, r²SCAN single point with Bader charges (18 atoms, 300 k-points, spin-polarised): 46 s on 16 vCPUs (AMD EPYC)."]}}